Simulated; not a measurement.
{"material": "amorphous Zr₇₇Al₂₃ oxide", "family": "amorphous high-κ oxides", "design": {"base": "Zr", "second": "Al", "second_percent": 23, "third": null, "third_percent": 0, "fourth": null, "fourth_percent": 0, "nitrogen": 0}, "nominal_atomic_percent": {"Al": 7.97, "O": 65.34, "Zr": 26.69}, "method": "The learned potential PET-MAD-S 1.6 cooled 6 melts of about 100 atoms (starting temperature 3200 to 3900 K) at 70 to 85 K/ps, with its pressure corrected to DFT's, to 45% of their starting temperature, and then to 300 K in a few ps. r²SCAN+rVV10 then relaxed each glass's atoms and volume at 0 K. Springs kept the hot anions from pairing. So fast a quench leaves more disorder than a real glass has, and the composition may really crystallise or unmix. VASP then calculated the cells in r²SCAN+rVV10 at one k-point, without spin. A cell counts as relaxed if no force is over 0.15 eV/Å. A learned potential proposes how the ions follow a strain or a field, and directions in which it slides are pinned. That can leave one cell's modulus a fifth too high. The moduli are Voigt's averages, an upper bound. Neighbours are counted within 1.32 times the cation's usual distance to its three nearest anions, and their means are over the cations. The mean bond length averages each kind of bond's median. The formation energy is from the elements' crystals and molecules, whose runs had their own cutoff and k-meshes, with no correction. The electrons' responses are plain r²SCAN's. The spectrum is of independent electrons on a finer mesh, with the empty bands raised by HSE06's shift. Tauc's line is fitted where α is 30,000 to 200,000 per cm, and no gap is given where it ends well below the cells' lowest transitions. The index is at 633 nm, from ε∞ in a finite field, with that spectrum's dispersion.", "check_against_measurements": {"summary": "Against measurements on dense films and bulk glasses of oxides and oxynitrides, this method's mean error, and its root-mean-square error in a change, were: density 1% low and 5% (45 cases); Young's modulus 18% low and 21% (29 cases); index 1% high and 3% (34 cases); dielectric constant κ 3% low and 37% (76 cases); Tauc gap 13% low and 23% (31 cases, and 1 with no value). Over amorphous materials of all sorts, they were 1% high and 2% for 50 bond lengths, and 1% high and 13% for 53 coordination numbers. No formation energy or thermal conductivity was compared.", "properties": {"density": {"bar": "met", "least_change_taken_as_resolved": "12%"}, "Young's modulus": {"bar": "missed, with an error in a change of 21% (23% among films), against a bar of 11% and 64% for predicting no change", "least_change_taken_as_resolved": "26%"}, "refractive index": {"bar": "missed, with an error in a change of 4.1% among films, against a bar of 3.5% and 19% for predicting no change", "least_change_taken_as_resolved": "7%"}, "dielectric constant κ": {"bar": "missed, with an error in a change of 37% (45% among films), against a bar of 15% and 90% for predicting no change", "least_change_taken_as_resolved": "57%"}, "Tauc gap": {"bar": "missed, with an error in a change of 23%, against a bar of 9% and 39% for predicting no change", "least_change_taken_as_resolved": "26%"}, "mean bond length": {"bar": "missed, with an error in a change of 2.7% among films, against a bar of 2% and 22% for predicting no change", "least_change_taken_as_resolved": "4%"}, "mean coordination number": {"bar": "missed, with an error in a change of 13% (15% among films), against a bar of 10% and 69% for predicting no change", "least_change_taken_as_resolved": "17%"}}}, "known_limit": "In the comparison with measurements, five of nine films with much La or Zr had a calculated κ of 1.6 to 1.8 times the measured one, though two of LaLuO₃ had a third too little. So a rise in κ that comes from adding either may not be real.", "density_g_per_cm3": {"mean": 5.058, "standard_error": 0.067, "cells": 6}, "youngs_modulus_gpa": {"mean": 150.385, "standard_error": 6.879, "cells": 6}, "refractive_index": {"mean": 2.106, "standard_error": 0.018, "cells": 4}, "static_dielectric_constant": {"mean": 19.819, "standard_error": 0.618, "cells": 4}, "tauc_gap_ev": {"mean": 5.222, "standard_error": 0.071, "cells": 4}, "mean_coordination": {"mean": 6.072, "standard_error": 0.095, "cells": 6}, "mean_bond_length_angstrom": {"mean": 2.078, "standard_error": 0.006, "cells": 6}, "formation_energy_ev_per_atom": {"mean": -3.565, "standard_error": 0.01, "cells": 6}, "reuss_lower_bound_on_youngs_modulus_gpa": 134.43, "neighbours": {"Al": {"O": {"number": 4.667, "median_distance_angstrom": 1.805}}, "O": {"Al": {"number": 0.569, "median_distance_angstrom": 1.805}, "Zr": {"number": 2.652, "median_distance_angstrom": 2.136}}, "Zr": {"O": {"number": 6.491, "median_distance_angstrom": 2.136}}}, "spectrum": {"note": "Near and below the gap it includes the defect states that so fast a quench leaves.", "photon_energy_ev": [4.2, 4.7, 5.2, 5.7, 6.2, 6.7, 7.2, 7.7, 8.2], "epsilon_2": [0.0, 0.001, 0.051, 0.396, 1.541, 3.206, 4.466, 5.166, 5.328]}, "notes_on_the_results": {"remarks": ["HSE06's highest filled and lowest empty levels at Γ, which may be a defect's, lie 5.03, 5.00, 5.38, 4.80 eV apart in the cells. It puts the six levels on each side of the gap 1.14 eV further apart, on average, than r²SCAN does.", "Tauc's line is fitted to the cells' mean r²SCAN spectrum of independent electrons, raised by that much, where α is 30,000 to 200,000 cm⁻¹. α first reaches 10,000 cm⁻¹ at 5.40 eV and 100,000 cm⁻¹ at 5.95 eV.", "The cells' own indices are 2.085, 2.122, 2.068, 2.146, and those cells' mean density is 5.113 g/cm³."]}, "run_times": ["melt and quench on the learned potential PET-MAD-S 1.6 (with VASP's single points, to correct its pressure), 6 runs (98 to 101 atoms): 3,431 to 6,524 s each on 4 vCPUs (AMD EPYC, Intel Xeon).", "r²SCAN+rVV10 relaxation in VASP, 6 runs (98 to 101 atoms): 288 to 587 s each on 16 vCPUs (AMD EPYC, Intel Xeon).", "r²SCAN response to a field in VASP, 4 runs (101 atoms): 968 to 1,579 s each on 16 vCPUs (AMD EPYC, Intel Xeon).", "r²SCAN+rVV10 force constants in VASP, 4 runs (101 atoms): 435 to 635 s each on 16 vCPUs (AMD EPYC).", "r²SCAN+rVV10 elastic constants in VASP, 6 runs (98 to 101 atoms): 744 to 1,074 s each on 16 vCPUs (AMD EPYC, Intel Xeon).", "HSE06 levels in VASP, 4 runs (101 atoms): 163 to 270 s each on 16 vCPUs (AMD EPYC, Intel Xeon).", "r²SCAN optical spectrum in VASP, 4 runs (101 atoms): 669 to 889 s each on 16 vCPUs (AMD EPYC, Intel Xeon)."]}